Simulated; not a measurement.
{"formula": "LaRu2SiP", "space_group": "I4mm", "property": "orbital make-up of the electronic states", "method": {"name": "r²SCAN, with Löwdin's projections of the states", "program": "our DFT code", "known_error": "In our tests on 61 crystals, our DFT code and VASP agreed within 0.05 eV on a centre and 1 point on a share nine times in ten, but another choice of orbitals often changes a share by 10 to 60% of itself, and typically moves a centre by 0.1 eV, or by 0.3 for an early metal's d and 0.7 for a metal's p."}, "notes": ["Our DFT code projects the states on free atoms' orbitals, made orthogonal by Löwdin's method, and our own script averages over energy, so counts and shares are approximate.", "A shell's centre is the mean energy of the middle 80% of its filled states, over all its element's atoms, and its marks are the means around their 10% and 90% points. Its count includes its share of the bonds, so a formally empty shell has one too.", "Energies are from the Fermi level, and states are counted down to −12 eV, or −17 for La 5d, Si 3p and P 3p. A shell may have gaps between its marks, so its centre is a mean and needn't be a level. Weight in a distant band can pull a mark far out, and the centre too.", "Densities of states are of both spins, and are converged to about 5%, except beside narrow peaks and in dips. Those at the Fermi level are averaged over about 0.1 eV, so beside a steep edge they take in its tail.", "The rest of the states lies in shells that aren't named, such as most elements' outer s, or in no orbital, as between the atoms. Most metals' empty p shells aren't projected on, so their neighbours' counts and shares take in part of that weight.", "The d shell of La is wide enough to take in part of the neighbours' states, so its weight in the filled states and at the Fermi level can be too high.", "The f shell of La is empty in the free atom, so its count is mixed in from other states, and its weight in the filled states and at the Fermi level depends much on the projection."], "structure": {"cell": {"a": 4.149, "c": 10.145}, "sites": [["La", "2a", 0, 0, 0], ["Ru", "4b", 0, 0.5, 0.2443], ["Si", "2a", 0, 0, 0.3578], ["P", "2a", 0, 0, 0.6372]], "relaxed_in": "r²SCAN", "starting_structure": "a calculated one from the Open Quantum Materials Database"}, "values": {"filled_shells": {"La 5d": {"electrons_per_atom": 2.1, "centre_eV": -3.02, "lower_mark_eV": null, "upper_mark_eV": -0.5}, "La 4f": {"electrons_per_atom": 0.2, "centre_eV": -2.19, "lower_mark_eV": -5.6, "upper_mark_eV": -0.3}, "Ru 4d": {"electrons_per_atom": 7.5, "centre_eV": -2.88, "lower_mark_eV": -5.7, "upper_mark_eV": -1.0}, "Si 3p": {"electrons_per_atom": 2.6, "centre_eV": -3.7, "lower_mark_eV": -6.0, "upper_mark_eV": -1.5}, "P 3p": {"electrons_per_atom": 3.4, "centre_eV": -4.75, "lower_mark_eV": -6.2, "upper_mark_eV": -2.0}}, "states_at_the_fermi_level_per_eV_per_atom": 0.46, "mean_states_per_eV_per_atom_in_ranges_from_the_fermi_level": {"−1.5 to 0 eV": 0.58, "−0.3 to 0 eV": 0.4, "0 to 0.3 eV": 0.4, "0 to 1.5 eV": 0.53}, "shares_at_the_fermi_level_percent": {"Ru 4d": 37, "La 5d": 30, "Si 3p": 9, "P 3p": 8, "La 4f": 4, "the rest": 13}, "states_at_the_fermi_level_per_eV_per_atom_of_its_element": {"La 5d": 0.69, "La 4f": 0.082, "Ru 4d": 0.42, "Si 3p": 0.2, "P 3p": 0.18}}, "ground_state": {"method": "r²SCAN", "program": "our DFT code", "energy_above_hull_meV_per_atom": 0, "magnetic_order": "none"}, "notes_on_the_results": {"notes": ["Part of La 5d lies far down, among the s bands, which pull its lower mark down to −8.2 eV, so that isn't given as a value.", "Within 1.5 eV of the Fermi level the density of states, per eV and atom and averaged over about 0.1 eV, is highest (1.32) at the upper end of that range. Within 1.5 eV of the Fermi level it is lowest (0.33) at +0.45 eV."]}, "run_times": {"this_property": ["Our DFT code, r²SCAN single point with density of states (5 atoms, 9×9×9 k-mesh, 17×17×17 k-mesh for the density of states): 50 s on 4 vCPUs (AMD EPYC)."]}}